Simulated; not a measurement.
{"formula": "Cd3Tl2Sb3", "space_group": "C2/m", "property": "band gap", "method": {"name": "HSE06, without phonons or spin–orbit coupling, but for the values that name the coupling", "program": "dft"}, "notes": ["HSE06's band edges were sought on its k-mesh, at points where the ground state's bands lie at or near their edges, and where its own levels pointed to a narrower gap. So a place that symmetry doesn't fix is usually taken from those bands, and is only rough.", "The change that spin–orbit coupling makes to the gap is from HSE06 made self-consistent with it.", "The gap with the coupling is the one to compare with measurement.", "In our tests on 16 gaps under 4 eV, HSE06 with the coupling was 0.2 eV narrower than measured on average, and it can be 1 eV narrower in an ionic crystal.", "Coordinates of k are in the reciprocal axes of the conventional cell.", "The remaining notes are on the crystal's structure and ground state.", "The ground state's band edges weren't searched for again with spin–orbit coupling, so its gap with that may be too wide. The ground state's two gaps alone don't show whether spin–orbit coupling has inverted the bands."], "caution": "Some of these results are doubtful; see the notes after them.", "values": {"band_gap_eV": 0.4, "gap_type": "indirect", "valence_top_at": "zone-boundary point k = (1, 0, −0.5)", "conduction_bottom_at": "near k = (0, 0.4, 0.5)", "least_direct_gap_eV": 0.6, "least_direct_gap_at": "near k = (0.11, 0, 0.14)", "band_gap_with_spin_orbit_eV": 0.17, "least_direct_gap_with_spin_orbit_eV": 0.43}, "structure": {"cell": {"a": 17.326, "b": 4.898, "c": 11.945, "beta": 112.95}, "sites": [["Cd", "4i", 0.0542, 0, 0.2746], ["Cd", "4i", 0.366, 0, 0.3383], ["Cd", "4i", 0.3948, 0, 0.9283], ["Tl", "4i", 0.1791, 0, 0.891], ["Tl", "4i", 0.3111, 0, 0.6077], ["Sb", "4i", 0.0876, 0, 0.5299], ["Sb", "4i", 0.19, 0, 0.1862], ["Sb", "4i", 0.4661, 0, 0.186]], "relaxed_in": "r²SCAN+rVV10", "starting_structure": "a calculated one from the Materials Project"}, "ground_state": {"method": "r²SCAN+rVV10", "program": "dft", "energy_above_hull_meV_per_atom": 0, "band_gap_eV": 0.27, "band_gap_with_spin_orbit_eV": 0.09, "magnetic_order": "none"}, "notes_on_the_results": {"notes": ["In so narrow a gap the coupling may have inverted the bands, which this calculation doesn't check."], "on_the_method": {"known_error": "In our tests on 27 semiconductors to which it gave under 1 eV, HSE06 missed the measured gap by 0.2 eV on average."}}, "run_times": {"this_property": ["HSE06 single point with band energies, 4 runs (16 atoms, 36 k-points): from 45 s (bands at 10 k-points) to 57 s (bands at 11 k-points) on 32 vCPUs (AMD EPYC), summing to 3.3 min.", "HSE06 single point with band energies, 8 runs (16 atoms): from 46 s (10 k-points, bands at 9 k-points) to 88 s (20 k-points, bands at 11 k-points) on 16 vCPUs (AMD EPYC), summing to 8.9 min.", "HSE06+SOC single point with band energies, 5 runs (16 atoms, 20 k-points): from 7.3 min (bands at 3 k-points) to 14 min (bands at 11 k-points) on 16 vCPUs (AMD EPYC), summing to 59 min.", "Together these used 20 vCPU-hours."]}}